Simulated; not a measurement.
{"fragment": "AlH(CH3)Br", "formula": "AlCH4Br", "face": "Al₃Ta(110)", "about": "Part of a network of reactions for the thermal atomic layer deposition of Al3Ta on itself. The slab was cut from the crystal at rev-vdW-DF2's lattice (a = 3.846, c = 8.550 Å), and is 8.1 Å thick, with its lowest 57% of atoms held and Al outermost. In rev-vdW-DF2 it had the lowest surface energy of 23 endings of 9 low-index faces that aren't polar, each in its smallest cell, at chemical potentials midway between those of the film's equilibria with its two neighbouring solids. In rev-vdW-DF2's tests of this slab with Cl, CO and an adatom, a finer k-mesh than the energies' moved an energy of adsorption by up to 0.01 eV (0.7%), a wider cell (where the site was the same) by 0.01 eV (0.6%), and more held layers by 0.04 eV (2.3%), where the percentages are of those energies' mean size.", "method": "Plane-wave PAW DFT. rev-vdW-DF2 made the structures and vibrations, from starts that learned potentials proposed, and r²SCAN+rVV10, optB88-vdW and RPBE are single points on those structures. optB88-vdW is close kin to rev-vdW-DF2, so their agreement shows little, and RPBE has no dispersion, so it binds large fragments too weakly. A star marks what is adsorbed. Each fragment is alone in its cell on a clean face, where a film that grows is crowded and rough. Energies are electronic, with no zero-point energy unless they say so. The slab is Al66Ta18, with its lowest 48 atoms held, in a cell of 1.40 nm² by 25 Å, with a dipole correction. Its k-mesh is 2×2 shifted for structures and 3×3 for energies, which are extrapolated from a Gaussian smearing of 0.2 eV. Each energy had a search for lower electronic states. rev-vdW-DF2's also tested for a magnet, and the other methods have spin only where it found one. Free molecules and solids were relaxed in rev-vdW-DF2 too, in cells and meshes of their own, and each method has one cutoff for them and the slab. Atoms count as bonded within 1.22 times the sum of their covalent radii plus 0.1 Å, and hollows of different stacking aren't told apart. Wavenumbers are with the slab held still, so by the reduced mass the stretch of a bond to one of its atoms is too low, by up to about half where that atom is much the lighter.", "search": "The learned potential PET-MAD relaxed 112 starts, which were made by docking it at random sites. It then tried 64 changes to the lowest. Another learned potential relaxed 144 more starts. DFT relaxed 4 of the proposed structures.", "known_errors": ["Against 9 binding energies of H, O and small molecules on Ru, Rh and Ir, derived from measurements, the mean absolute error was 0.33 eV (29% of the mean size) in rev-vdW-DF2, 0.49 (43%) in r²SCAN+rVV10, 0.33 (29%) in optB88-vdW and 0.29 (25%) in RPBE. In rev-vdW-DF2, all of them were too strong. RPBE's error is mostly that of NH₃ and two alkanes, which it binds too weakly or not at all. In rev-vdW-DF2, 7 differences between them of over 0.2 eV (0.61 on average) were 25% off, and 100% had the right sign. So rev-vdW-DF2 missed our pass mark (0.2 eV and 25%, with differences under 50% off and 85% right in sign). Trends between faces are barely tested. No measured case had a halogen, a precursor or a large ligand, or was on Mo or a compound.", "In all 26 whole reactions that were checked against tabulated enthalpies (of metal halides, carbonyls and RuO₄), all four methods put the way from the gaseous precursor to the film too far uphill, by a mean 1.6 to 1.9 eV a molecule (47% to 57% of the mean size). Their spread doesn't show this error, and how it's shared among the steps is unknown.", "A random 75 early fragments were searched again, about three times as hard and from another seed. In rev-vdW-DF2 that found a state over 0.1 eV lower (3% of a mean formation energy) in 6 of them, by at most 0.8 eV. The larger ones among them had had about 50 to 65 starts on PET-MAD, where later ones have 112."], "first_starts_that_became_something_else_on_PET-MAD": {"AlH(CH3)* + Br*": 5, "Al(CH3)Br* + H*": 3}, "adsorption_energy_eV": {"reaction": "AlH(CH3)Br(g) → AlH(CH3)Br*", "rev-vdW-DF2": -2.06, "r²SCAN+rVV10": -2.26, "optB88-vdW": -2.02, "RPBE": -1.36, "range": "0.90 eV, 47% of their mean size (0.24 eV without RPBE)", "signs": "agree"}, "formation_energy_eV": {"reaction": "Al(solid) + HBr(g) + CH4(g) → AlH(CH3)Br* + 0.5 H2(g)", "rev-vdW-DF2": -2.08, "r²SCAN+rVV10": -2.21, "optB88-vdW": -2.25, "RPBE": -1.36, "range": "0.89 eV, 45% of their mean size (0.17 eV without RPBE)", "signs": "agree"}, "desorption": {"about": "Whole, by detailed balance with an ideal gas, assuming that every collision sticks with no barrier, on 15 sites a nm². It may react sooner. The adsorbate's atoms vibrate harmonically on a rigid slab, with imaginary modes and those under 50 cm⁻¹ raised to that, which understates the entropy of what is loosely bound.", "°C": [200, 300, 400], "rev-vdW-DF2_zero_point_change_on_adsorbing_eV": 0.03, "free_energy_of_adsorption_at_10_Pa_eV": {"rev-vdW-DF2": [-0.69, -0.42, -0.15], "r²SCAN+rVV10": [-0.89, -0.62, -0.35], "optB88-vdW": [-0.66, -0.39, -0.12], "RPBE": [0.0, 0.27, 0.55]}, "log10_rate_constant_per_s": {"rev-vdW-DF2": [-3.5, 0.1, 2.7], "r²SCAN+rVV10": [-5.7, -1.6, 1.2], "optB88-vdW": [-3.2, 0.4, 2.9], "RPBE": [3.9, 6.2, 7.9], "range": [9.6, 7.8, 6.7], "range_without_RPBE": [2.5, 2.0, 1.7]}}, "in_rev-vdW-DF2": {"bonded": "Al to 3 Al and 1 Ta; Br to 1 Al; H to 1 Al", "bonds_to_the_slab_Å": {"Al1–Al(s)": [2.69, 2.92, 3.07], "Al1–Ta(s)": [2.79], "Br2–Al(s)": [2.56], "H7–Al(s)": [1.75]}, "own_bonds_Å": {"Al1–Br2": 2.54, "Al1–C3": 1.98, "C3–H4": 1.1, "C3–H5": 1.1, "C3–H6": 1.1, "Al1–H7": 1.81}, "bader_charge_e": -0.8, "bader_charges_e": {"Al1": 1.58, "Br2": -0.82, "C3": -0.7, "H4": 0.01, "H5": -0.01, "H6": -0.02, "H7": -0.85}, "work_function_eV": {"clean": 4.01, "with_it": 4.25}, "d_band_centre_of_the_bonded_atoms_when_clean_eV": 0.47, "largest_move_of_a_slab_atom_Å": 0.15, "wavenumbers_cm-1": "35 56 80 99 114 148 180 197 266 545 600 636 643 1105 1174 1306 1388 1395 2916 2983 3001", "poses_and_their_eV_above_it_on_the_structures_mesh": [["Al to 3 Al and 1 Ta; Br to 1 Al; H to 1 Al", 0.0], ["Al to 3 Al and 1 Ta; Br to 1 Al; H to 1 Al", 0.03]], "structure_Å": "Al1 0.00 0.00 1.53; Br2 1.39 -1.84 2.59; C3 -1.35 0.34 2.94; H4 -0.92 0.17 3.93; H5 -2.21 -0.34 2.82; H6 -1.74 1.37 2.92; H7 1.14 1.38 1.79; Ta(s) -0.14 -0.26 -1.24; Al(s) -1.52 1.90 -0.08; Al(s) 1.26 -2.40 0.09; Al(s) 1.28 1.91 0.14"}, "run_times": ["a search for a fragment's poses with the learned potential PET-MAD (91 atoms): 654 s on 16 vCPUs (Intel Xeon).", "relaxations with a learned potential, and not DFT (91 atoms): 16 s on one shared H100.", "rev-vdW-DF2 relaxation of a slab, 5 runs (84 to 91 atoms): 35 to 315 s each on 16 vCPUs (AMD EPYC, Intel Xeon).", "rev-vdW-DF2 single point on a slab, with a search for lower electronic states, 3 runs (84 to 91 atoms): 18 to 266 s each on 16 vCPUs (AMD EPYC).", "r²SCAN+rVV10 single point on a slab, with a search for lower electronic states, 2 runs (84 to 91 atoms): 126 to 156 s each on 16 vCPUs (AMD EPYC).", "optB88-vdW single point on a slab, with a search for lower electronic states, 2 runs (84 to 91 atoms): 29 to 54 s each on 16 vCPUs (AMD EPYC).", "RPBE single point on a slab, with a search for lower electronic states, 2 runs (84 to 91 atoms): 28 to 35 s each on 16 vCPUs (AMD EPYC).", "rev-vdW-DF2 force constants of an adsorbate by finite differences in the DFT code, 2 runs (91 atoms): 287 to 359 s each on 16 vCPUs (AMD EPYC)."]}